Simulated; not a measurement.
{"formula": "UPuO5", "space_group": "C2/c", "property": "relaxed structure and formation energy", "method": {"name": "r²SCAN+U (U = 1 eV on uranium and 1 eV on Pu)", "program": "dft", "known_error": "On 18 oxides and halides of Np and Pu in our tests, each left out of the fit of its elements' energies, it missed measured formation enthalpies by 0.04 eV per atom on average, but, partly against estimated enthalpies, it put some halides 0.05 to 0.27 too low."}, "notes": ["A learned potential took the relaxation's first steps, and DFT finished it. No distortion of lower symmetry was looked for, except any that an order of spins or orbitals brings, so the crystal may be unstable against one.", "The values with spin–orbit coupling rest on a further run, with no atom moved and the spins started along c. All the others leave it out.", "The hull is built from a list of measured and predicted phases of these elements, in the same method. Most of those were relaxed by a learned potential and then loosely by DFT, which in a few left the potential's cell as it was.", "The energies of the metals with a U, and of O₂, F₂ and Cl₂, each have a shift that is fitted to measured formation enthalpies.", "The density takes Pu's mass number as 244.", "A label such as O1 counts that element's sites, in the structure's order.", "The formation energy is relative to uranium's fitted energy, Pu's fitted energy and O₂'s fitted energy.", "Our list of phases has no other structure of this formula, so none was compared.", "The moments on plutonium are the spins alone, without the orbital moment, which opposes the spin and is usually as large or larger. The real moments on plutonium, and their order, may be quite different, or they may vanish.", "Uranium and plutonium have no stable isotopes, so this crystal is radioactive.", "Its gap is called direct or indirect in the zone of the magnetic cell, which is twice as large as the crystal's primitive cell and folds its bands.", "The formation energy isn't corrected for spin–orbit coupling.", "In our tests on UO₂, CeO₂ and CeF₃, the gap in r²SCAN+U was about 1 to 3 eV too narrow (against the measured gaps in Chen and Kaltsoyannis, J. Phys. Chem. C 126, 11426, 2022; Lukens et al., Chemical Science, 2023; and Itoh et al., Journal of Luminescence, 2009).", "With spin–orbit coupling a gap in r²SCAN+U is usually too narrow, so it needn't be nearer the real one than the gap without.", "r²SCAN+U can choose the wrong magnetic order, or give one to a crystal that really has none."], "caution": "Some of these results are doubtful; see the notes after them.", "values": {"formation_energy_eV_per_atom": -3.27, "energy_above_hull_meV_per_atom": 78, "band_gap_eV": 1.67, "gap_is_direct": false, "least_direct_gap_eV": 1.73, "density_g_per_cm3": 8.3, "volume_Å3_per_atom": 16.06, "magnetic_order": "antiferromagnetic", "kind_of_order_is_decided_in_this_method": true, "net_moment_μB_per_formula_unit": 0.0, "band_gap_with_spin_orbit_eV": 1.21, "dimensions_of_bonding": 3, "is_polar": false, "nearest_neighbours_Å": {"U–O": 1.87, "Pu–O": 2.14}, "neighbours": {"U": "7 O (2 at 1.87 and 5 at 2.19 to 2.55 Å, the nearest two 179° apart) [distorted UO₇ pentagonal bipyramid]", "Pu": "6 O (2 at 2.14, 2 at 2.18 and 2 at 2.34 Å) [PuO₆ octahedron, angles 76 to 104°]", "O1": "2 Pu at 2.14 Å and 1 U at 2.31 Å", "O2": "1 Pu at 2.18 Å and 2 U at 2.19 and 2.55 Å", "O3": "1 U at 1.87 Å and 1 Pu at 2.34 Å"}, "shortest_distances_of_other_pairs_Å": {"U–Pu": 3.73, "Pu–Pu": 3.91, "U–U": 3.94}, "lowest_mixture_of_other_formulas": [{"formula": "UO3", "space_group": "I4/mmm", "share_of_atoms": 0.571, "formation_energy_eV_per_atom": -3.15, "structure_is_from": "our own calculations"}, {"formula": "PuO2", "space_group": "Fm-3m", "share_of_atoms": 0.429, "formation_energy_eV_per_atom": -3.613, "structure_is_from": "the Materials Project"}], "energy_above_that_mixture_meV_per_atom": 78}, "structure": {"cell": {"a": 9.298, "b": 6.839, "c": 7.824, "beta": 115.3}, "sites": [["U", "4e", 0, 0.4646, 0.25], ["Pu", "4a", 0, 0, 0], ["O", "4e", 0, 0.1275, 0.25], ["O", "8f", 0.0059, 0.3134, 0.9545], ["O", "8f", 0.223, 0.4626, 0.3609]], "relaxed_in": "r²SCAN+U (U = 1 eV on uranium and 1 eV on Pu)", "before_relaxation": {"source": "a calculated one from the Alexandria database", "space_group": "C2/c", "cell": {"a": 9.271, "b": 6.776, "c": 7.876, "beta": 114.72}, "sites": [["U", "4e", 0, 0.4653, 0.25], ["Pu", "4a", 0, 0, 0], ["O", "4e", 0, 0.117, 0.25], ["O", "8f", 0.0071, 0.3094, 0.9574], ["O", "8f", 0.2264, 0.4681, 0.3589]]}}, "notes_on_the_results": {"notes": ["Through its 7 O, U shares edges with 2 U and 2 Pu, and corners with 4 Pu. Through its 6 O, Pu shares edges with 2 U, and corners with 4 U and 2 Pu (Pu–O–Pu 132°).", "Occupations of the f shells' natural orbitals, out of 1 for each spin, with U = 1 eV on Pu and 1 eV on uranium: U, 0.46, 0.22 × 2, 0.16, 0.11, 0.08, 0.03 in both spins; Pu, majority 0.99, 0.98 × 3, 0.21, 0.14, 0.04 and minority 0.17, 0.12, 0.08, 0.05, 0.04, 0.02, 0.00. These 5f orbitals are found without spin–orbit coupling, which would mix them, so the real states are combinations of them.", "The electrons with a U may settle in several states, and this is the lowest that a search found in this cell."]}, "run_times": {"relaxation_and_ground_state": ["The learned potential PET-OMat, first guess at the structure, which DFT may not use (14 atoms): 11 s on 4 vCPUs (AMD EPYC).", "r²SCAN+U single point, 13 runs (spin-polarised): from 29 s (14 atoms, 32 k-points, light settings) to 3.5 min (14 atoms, 48 k-points) on 4 vCPUs (Intel Xeon), summing to 21 min.", "r²SCAN+U single point, 6 runs (spin-polarised): from 59 s (28 atoms, 24 k-points, light settings) to 2.8 min (28 atoms, 96 k-points) on 16 vCPUs (Intel Xeon), summing to 9.5 min.", "r²SCAN+U search for the lowest filling of the orbitals, 2 runs (spin-polarised, light settings): 2.2 min (14 atoms, 15 k-points) and 5.6 min (28 atoms, 9 k-points) on 4 vCPUs (Intel Xeon).", "r²SCAN+U relaxation (14 atoms, 48 k-points, spin-polarised, 8 steps): 1.8 min on 16 vCPUs (Intel Xeon).", "r²SCAN+U single point with band energies, 4 runs (28 atoms, spin-polarised): from 42 s (16 k-points, bands at 14 k-points) to 3.4 min (96 k-points, bands at 32 k-points) on 16 vCPUs (Intel Xeon), summing to 8.6 min.", "r²SCAN+U+SOC single point with band energies (28 atoms, 16 k-points, bands at 14 k-points): 8.1 min on 16 vCPUs (Intel Xeon).", "r²SCAN+U+SOC single point with band energies (28 atoms, 16 k-points, with a search for the band edges over many further k-points): 14 min on 32 vCPUs (AMD EPYC).", "Together these used 17 vCPU-hours."]}}